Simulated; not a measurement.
{"what": "the Si 2p XPS line, atom by atom", "series": ["the Si 2p line in this stack, by the atom's bonds and depth, with typical atoms of the commonest and the most unlike bondings", "the core lines of orthorhombic Hf₀.₅Zr₀.₅O₂(100) on amorphous SiO₂ and of stacks of the same bonding, by the share of Zr among Hf and Zr"], "stack": "orthorhombic Hf₀.₅Zr₀.₅O₂(100) on amorphous SiO₂", "model": "The clean cell has 261 atoms and is 11.3 × 11.3 Å in the plane. It repeats 13 Å of orthorhombic Hf₀.₅Zr₀.₅O₂ and 13 Å of amorphous SiO₂, with no vacuum. The periodic stack has 13 Å of orthorhombic Hf₀.₅Zr₀.₅O₂(100), at its own lattice, and 13 Å of amorphous SiO₂, with two abrupt interfaces and no hydrogen. The crystal's longest axis is normal to the interfaces, so it is polarised along them, and not across them. The glass was melted and quenched between the crystal's faces, with springs to keep the crystal whole, on the learned potential NEP89, and then annealed on the learned potential PET-MAD, while a restraint kept the layers from polarising along the normal. This one was chosen from 8 that r²SCAN relaxed, by their energies, gaps, built-in fields and odd coordinations. It was made with Hf, of which Zr then replaced half, in an ordered pattern. r²SCAN aged it by keeping whichever of 252 local disturbances lowered it, and relaxed its atoms and its period. It is one model of many possible local structures.", "method": "XPS binding energies by ΔSCF in VASP 6.6.1, with plane waves to 420 eV and PAW potentials, in the screened hybrid HSE06, the meta-GGA r²SCAN and the GGA PBEsol, each self-consistent. A binding energy is the total energy with one core electron taken from one atom, less the ground state's, with the atoms held. The valence electrons relax about the hole. The hole is spherical and has no spin, and the other core electrons are frozen, so there are no multiplets, spin–orbit splittings, satellites or widths. The structures were relaxed beforehand in our DFT code's HSE06. The runs have the one k-point (¼, ¼, ¼). The electron leaves the cell, and the hole's periodic images are removed by this study's own solution of Komsa and Pasquarello's model, with the layers' calculated optical permittivities. That leaves a lone hole at its nearest interface, with the thick layer on each side going on for ever, and with any layer of under 8.5 Å between them as it is. No layer has free carriers. The PAW files are Hf_sv_GW, O, Si_GW and Zr_sv. VASP's warning from BRMIX comes once, as a charged cell's run starts from neutral atoms' densities, and is harmless there. Where mixing didn't settle, a run went on by direct minimisation, and any error from FEXCP is that first try's.", "known_errors": "Against measurements, this study's HSE06 values (r²SCAN's at metals) were off on average by 0.32 eV (28.4%) in 55 shifts of atoms at interfaces or defects (with the right sign in 50 of the 51 of 0.3 eV or more), 0.33 eV (12.1%) in 16 shifts between layers (with the right sign in 16 of the 16 of 0.3 eV or more) and 0.42 eV (42% of a typical shift of 1 eV) in 38 lines counted from another element's or from a metal's Fermi level. Our marks are 25% with nine right signs in ten for each of the first two groups, and 0.5 eV for the third. By those, the first misses. Without GeO₂'s values, whose miss led us to change Ge's PAW file, the first group was 0.29 eV (26.6%) off, and the first misses. 49 more measured values have no calculated one. A measured peak's assignment to a bonding is itself often inferred, and some were measured on another shell, as Ga's and Ge's 3d. Of the shifts in the first two groups, Si's 36 were 0.20 eV (10.8%) off. As a test of the frozen core, HSE06's shifts between gas molecules were set against all-electron ΔSCF in PySCF: Si 2p was, on average over 5 shifts, 0.26 eV (12%) too large. In r²SCAN, a cell of twice the area moved six shifts in three clean stacks by up to 0.04 eV (4% of a shift of 1 eV), and a 4 × 4 mesh of k-points by up to 0.01. A shift between two layers includes this model's interface dipole. Its error can only be judged from the band offsets, which have the functional's own error too.", "conventions": "A shift is positive where the binding energy is higher, and counts from a layer's mean line in the clean stack: Si 2p from that of the amorphous SiO₂. A mean line is that of the layer's regular inner atoms, with their mean initial state and the mean screening of up to three of them. A shift's initial-state part is that of the core's Kohn–Sham level in the ground state, and its final-state part is the rest, which comes from how the hole is screened. Each binding energy is calculated as a difference from the same line in a gas, and put on an absolute scale by the measured Si 2p at 107.3 eV in SiH₄ (as given in Ozaki, arXiv:1607.05544, 2016). A shift uses no measured value. The valence edge of orthorhombic Hf₀.₅Zr₀.₅O₂ is its bulk's, at the layer's middle in the clean stack, in each functional's own bands, and a crystal's includes spin–orbit coupling. Its distance from this cell's last filled level is our DFT code's, with r²SCAN's for PBEsol. A measurement from the Fermi level is higher by that level's height over the edge. An IAO charge is an atom's charge in our DFT code's intrinsic atomic orbitals, in HSE06, without the hole. Atoms keep their numbers in the clean stack. A depth counts from the plane that divides two layers, which an interface's own atoms can lie on either side of. Interface 1 is orthorhombic Hf₀.₅Zr₀.₅O₂(100) under amorphous SiO₂. Interface 2 is orthorhombic Hf₀.₅Zr₀.₅O₂(100) over amorphous SiO₂.", "mean_lines": [{"line": "Si 2p", "layer": "amorphous SiO₂", "inner_atoms": 22, "of_which_a_hole_counts_in_the_mean": 3, "shift_eV": "the zero", "Si 2p binding energy from the valence edge of orthorhombic Hf₀.₅Zr₀.₅O₂, eV": {"HSE06": 100.08, "r²SCAN": 100.8, "PBEsol": 100.9}, "standard_deviation_of_their_initial_state_shifts_in_PBEsol_eV": 0.19, "slope_of_the_layer's_initial_state_shifts_along_z_in_PBEsol_eV_per_nm": -0.28, "part of the line that is screening by the other layers, in the continuum model, eV": -0.11}], "atoms_with_a_hole": [{"atom": "Si168", "place": "6.4 Å into the amorphous SiO₂ from interface 1", "bonds_angstrom": {"O219": 1.601, "O206": 1.613, "O259": 1.631, "O192": 1.639}, "iao_charge": 1.83, "Si 2p shift, eV": {"HSE06": 0.04, "r²SCAN": 0.03, "PBEsol": 0.02}, "parts_of_PBEsol's_shift_eV": {"initial_state": 0.11, "final_state": -0.09}}, {"atom": "Si167", "place": "5.9 Å into the amorphous SiO₂ from interface 2", "bonds_angstrom": {"O228": 1.585, "O204": 1.595, "O234": 1.601, "O202": 1.616}, "iao_charge": 1.86, "Si 2p shift, eV": {"HSE06": -0.17, "r²SCAN": -0.17, "PBEsol": -0.15}, "parts_of_PBEsol's_shift_eV": {"initial_state": -0.17, "final_state": 0.02}}, {"atom": "Si173", "place": "5.9 Å into the amorphous SiO₂ from interface 2", "bonds_angstrom": {"O228": 1.585, "O221": 1.594, "O231": 1.61, "O148": 1.61}, "iao_charge": 1.87, "Si 2p shift, eV": {"HSE06": 0.02, "r²SCAN": 0.02, "PBEsol": 0.03}, "parts_of_PBEsol's_shift_eV": {"initial_state": -0.04, "final_state": 0.07}}, {"atom": "Si158", "place": "0.6 Å into the amorphous SiO₂ from interface 2", "bonds_angstrom": {"O252": 1.598, "O139": 1.617, "O188": 1.62, "O201": 1.631}, "iao_charge": 1.75, "Si 2p shift, eV": {"HSE06": -0.83, "r²SCAN": -0.88, "PBEsol": -0.87}, "parts_of_PBEsol's_shift_eV": {"initial_state": -0.34, "final_state": -0.53}}], "agreement_of_the_functionals_on_those_shifts": {"margin": 0.1, "all methods": {"on_each_atom's_sign": {"agree": 2, "disagree": 0, "too_close_to_tell": 2}, "on_each_pair's_order": {"agree": 5, "disagree": 0, "too_close_to_tell": 1}}, "r²SCAN against HSE06": {"on_each_atom's_sign": {"agree": 2, "disagree": 0, "too_close_to_tell": 2}, "on_each_pair's_order": {"agree": 5, "disagree": 0, "too_close_to_tell": 1}, "mean_difference": -0.015, "mean_absolute_difference_as_percent_of_the_mean_size": 5.7, "mean_absolute_difference_in_changes_between_atoms_as_percent_of_their_mean_size": 5.7}, "PBEsol against HSE06": {"on_each_atom's_sign": {"agree": 2, "disagree": 0, "too_close_to_tell": 2}, "on_each_pair's_order": {"agree": 5, "disagree": 0, "too_close_to_tell": 1}, "mean_difference": -0.0075, "mean_absolute_difference_as_percent_of_the_mean_size": 8.5, "mean_absolute_difference_in_changes_between_atoms_as_percent_of_their_mean_size": 7.5}}, "PBEsol's initial-state shifts of all the Si atoms, with no hole": [{"layer": "amorphous SiO₂", "bonded_to": "four O", "atoms": 36, "mean_eV": -0.07, "range_eV": [-0.56, 0.42]}, {"layer": "amorphous SiO₂", "bonded_to": "five O", "atoms": 1, "mean_eV": -0.16}], "median minutes for one hole on 32 CPUs, with each functional starting from the last one's orbitals": {"PBEsol": 7.5, "r²SCAN": 7.3, "HSE06": 42.6}, "run_times": ["single points of the ground state in VASP, in PBEsol, then r²SCAN, then HSE06 (261 atoms): 6,824 s on 32 vCPUs (AMD EPYC).", "single points with a core hole in VASP, in PBEsol, then r²SCAN, then HSE06, 4 runs (261 atoms): 3,199 to 4,689 s each on 32 vCPUs (AMD EPYC, Intel Xeon)."]}